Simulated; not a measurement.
{"formula": "CaTaF7", "space_group": "P2_1/m", "property": "spin–orbit splittings at the band edges", "method": {"name": "r²SCAN with spin–orbit coupling", "program": "dft", "known_error": "In our tests on 11 semiconductors with no atom heavier than tellurium, r²SCAN's split-off energies were typically 5% under the measured ones (in Carrier and Wei, arXiv:cond-mat/0403409), while its gaps are usually too narrow, and its spin splittings have had only one test against measurement (Sakano et al., arXiv:1205.3005)."}, "notes": ["The bands, and so the gap, were made self-consistent with spin–orbit coupling, with no atom moved.", "The crystal has an inversion, which with time reversal keeps every level twofold, so no band's spins are split.", "Coordinates of k are in the reciprocal axes of the conventional cell.", "The remaining notes are on the crystal's structure and ground state.", "The gap of a halide in r²SCAN is typically 25 to 35% too narrow, by our tests."], "caution": "The crystal's structure or ground state is in some doubt; see the notes after the results.", "structure": {"cell": {"a": 4.758, "b": 7.04, "c": 6.505, "beta": 94.57}, "sites": [["Ca", "2e", 0.028, 0.25, 0.3208], ["Ta", "2e", 0.4762, 0.25, 0.7805], ["F", "2e", 0.1734, 0.25, 0.9576], ["F", "2e", 0.6041, 0.25, 0.4982], ["F", "2e", 0.6684, 0.25, 0.0602], ["F", "4f", 0.1942, 0.0753, 0.6316], ["F", "4f", 0.3125, 0.5184, 0.2159]], "relaxed_in": "r²SCAN", "starting_structure": "a guess, made by putting other elements into another crystal's structure, and relaxing or resizing it with learned potentials"}, "values": {"r²SCAN_gap_without_the_coupling_eV": 6.19, "r²SCAN_gap_with_the_coupling_eV": 6.16, "valence_top_at": "Γ", "conduction_bottom_at": "near k = (0.5, 0.25, −0.5)", "valence_spin_splitting_meV": 0, "valence_spin_splitting_coefficient_α_eV_Å": 0, "conduction_spin_splitting_meV": 0, "conduction_spin_splitting_coefficient_α_eV_Å": 0}, "ground_state": {"method": "r²SCAN", "program": "dft", "energy_above_hull_meV_per_atom": 14, "magnetic_order": "none"}, "notes_on_the_results": {"notes": ["Without the coupling, neither edge is a threefold level that lies clear of the other bands, so no split-off energy is given.", "The remaining notes are on the crystal's structure and ground state.", "The crystal lies 14 meV per atom above another structure of this formula, one from the Materials Project in space group P2_1/c."]}, "run_times": {"this_property": ["r²SCAN+SOC single point with band energies (18 atoms, 48 k-points, with a search for the band edges over many further k-points): 11 s on 16 vCPUs (AMD EPYC)."]}}